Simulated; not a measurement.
{"formula": "NbCoIrZn", "space_group": "F-43m", "property": "optical response and colour of a metal", "method": {"name": "r²SCAN", "program": "dft", "known_error": "In our tests on 21 metals, its reflectance near 633 nm missed the measured one by 4 percentage points in the median, but by 19 to 28 in copper, TiN and AuAl₂, and in an earlier test by 38 in VN."}, "notes": ["The spectrum is that of independent particles, without local fields or spin–orbit coupling. The free electrons' damping isn't calculated, but taken as 0.1 eV. The transitions between bands are smeared by 0.1 eV, and their lifetimes, which would smooth peaks and dips, are left out.", "A reflectance is a flat surface's at normal incidence, and the colour is that of its mirror reflection in daylight. They and ε are means over polarisations. The film is free-standing and has that mean ε, and the sunlight is AM1.5G. The sphere is far smaller than the wavelength, and a value for a range is a mean over photon energy.", "These are the figures of the magnetic order that is given, and can change much with that order. The plasma energy and colour can be far off if the moments are false. Its magnetic order, with its orbitals, has less symmetry than the structure, and so adds to any difference between polarisations. Domains, or warmth, would average that part out.", "The lowest plasmon is taken as the first energy at which ε₁ rises through zero with an ε₂ under 2, or under 5 if that zero is sharp. The strongest peak of energy loss can lie far higher. Over 8 eV ε₁ often grazes zero, so the plasmon can be many eV wide, and another zero could have counted. Its energy hasn't been tested against measurement.", "The remaining notes are on the crystal's structure and ground state.", "r²SCAN can give a metal moments that are too large, or that the real one lacks, and can choose the wrong order."], "caution": "The crystal's structure or ground state is in some doubt; see the notes after the results.", "values": {"unscreened_plasma_energy_of_free_electrons_eV": 2.68, "lowest_plasmon_eV": 15.77, "interband_onset_eV": null, "reflectance_percent": {"450 nm": 56, "550 nm": 51, "633 nm": 52, "650 nm": 52}, "permittivity_at_633_nm": {"ε1": 17, "ε2": 23}, "interband_ε2": {"0.5 eV": 40, "0.75 eV": 30, "1 eV": 21, "1.25 eV": 19, "1.5 eV": 19, "2 eV": 23, "3 eV": 32, "5 eV": 11}, "colour_CIELAB": {"L*": 77, "a*": 2, "b*": -5, "C*": 5}, "sunlight_absorbed_by_an_opaque_piece_percent": 48, "daylight_through_a_10_nm_film_percent": 17, "width_of_hyperbolic_range_eV": null, "absorption_of_a_small_sphere_in_water_um2_per_um3": {"400 to 700 nm": 6.7, "700 to 1350 nm": 3.5}, "mean_interband_ε2_from_800_to_2500_nm": 25}, "structure": {"cell": {"a": 6.098}, "sites": [["Nb", "4a", 0, 0, 0], ["Co", "4c", 0.25, 0.25, 0.25], ["Ir", "4d", 0.75, 0.75, 0.75], ["Zn", "4b", 0.5, 0.5, 0.5]], "relaxed_in": "r²SCAN", "starting_structure": "a calculated one from the Open Quantum Materials Database"}, "ground_state": {"method": "r²SCAN", "program": "dft", "energy_above_hull_meV_per_atom": 0, "magnetic_order": "antiferromagnetic"}, "notes_on_the_results": {"notes": ["The free electrons' plasma energy is 2.68 eV (2.7 along a, 2.7 along b and 2.6 along c). The mean ε₁ first rises through zero at 0.41 eV, but with an ε₂ of 53 that is too damped to count as a plasmon. The lowest zero that is sharp, or has little loss, is the plasmon at 15.77 eV.", "Up to 8 eV, the mean ε₂ of the transitions between bands has a local peak of 32 at 3.0 eV. It is already over 1 at 0.3 eV, the lowest energy that is looked at, so no onset is given. A clear window, in which it stays under 1 just above the plasmon, is looked for only where the plasmon lies under 5 eV.", "The absorption of a small sphere of it in water has no strong, clear peak between 0.5 and 5 eV, but rises to 51 μm² per μm³ by 5 eV. The sphere's plasmon needs ε₁ near −3.5 and a small ε₂.", "From 0.37 eV to 0.43 eV, ε₁ is negative for one polarisation and positive for another. But to count as hyperbolic it has to be larger in size than ε₂ in both, and no such range is 0.05 eV wide. Within that stretch it comes nearest at 0.39 eV, where ε is −4.2 + 56i along a and 3.1 + 51i along c.", "The order of its spins splits polarisations that the structure makes alike, so its contrast between polarisations and any hyperbolic range may owe something to that order, and aren't given as values.", "The remaining notes are on the crystal's structure and ground state.", "In its magnetic order, a distortion strains the crystal by up to 0.4%, which is averaged out in the structure that is given."]}, "run_times": {"this_property": ["r²SCAN single point with independent-particle optics (8 atoms, 768 k-points, 384-point k-mesh for the optics, 126 bands, k·p interpolation between the k-points, spin-polarised): 3.4 min on 4 vCPUs (Intel Xeon)."]}}